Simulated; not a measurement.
{"formula": "VMoCrMn", "space_group": "F-43m", "property": "magnetic ground state among collinear orders", "method": {"name": "r²SCAN", "program": "dft", "known_error": "On metals of V to Ni other than oxides and halides in our tests, it told rightly whether a magnet has a net moment or is an antiferromagnet in 82 of 96, made strong magnets' net moments 14% too large on average, and gave moments to 13 of 22 that have no magnetic order. Its competing phases and elements may have used any of our builds. Put on one zero, their energies agreed within 0.13 meV per atom in nine of ten, but about one magnetic run in fifty ended in another state."}, "notes": ["The moments are spins alone, and a site's is that within a sphere whose radius is about 0.4 of its atom's shortest bond.", "The polarisation is averaged over about 0.1 eV.", "Moments that are too large can reverse the polarisation's sign, as they do in iron.", "r²SCAN puts the magnetic metals Cr, Fe and Co too low in energy beside many of their compounds, so one that has been made can seem unstable, most of all where that element is among its competing phases.", "In our tests r²SCAN made most magnetic metals' net moments too large, a few by over half. A weak moment can be several times too large, and even a large one may not be real."], "caution": "Some of these results are doubtful; see the notes after them.", "values": {"magnetic_order": "ferrimagnetic", "kind_of_order_is_decided_in_this_method": true, "net_moment_μB_per_formula_unit": 0.36, "magnetisation_T": 0.08, "site_moments_μB": {"V": -1.53, "Mo": -0.71, "Cr": 1.28, "Mn": 1.8}, "spin_polarisation_at_fermi_level_percent": 9, "list_of_orders": [{"order": "the ground state's order (spins opposed in all of the Cr–V pairs at 2.58 Å)", "energy_meV_per_magnetic_atom": 0}, {"order": "no moments", "energy_meV_per_magnetic_atom": 63}]}, "structure": {"cell": {"a": 5.945}, "sites": [["V", "4a", 0, 0, 0], ["Mo", "4b", 0.5, 0.5, 0.5], ["Cr", "4c", 0.25, 0.25, 0.25], ["Mn", "4d", 0.75, 0.75, 0.75]], "relaxed_in": "r²SCAN", "starting_structure": "a calculated one from the Alexandria database"}, "ground_state": {"method": "r²SCAN", "program": "dft", "energy_above_hull_meV_per_atom": 148}, "notes_on_the_results": {"notes": ["By their coarse meshes of k-points, the list's energies can be several meV off.", "Spins are opposed in all of the Cr–V pairs at 2.57 Å and in all of the Mn–V pairs at 2.57 Å.", "This is the lowest state found from 27 collinear starts. The list's distances and energies, per V or Cr or Mn atom, are from rougher runs with fewer k-points, on the structure relaxed from parallel spins. Some spins of a parallel start turned over by themselves, so there is no relaxed parallel state to compare with."]}}